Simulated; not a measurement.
{"formula": "Sr2Ca(BO3)2", "space_group": "C2/m", "property": "Seebeck coefficient against doping and temperature", "of": {"carriers": "electrons"}, "method": {"name": "Boltzmann equation at a constant relaxation time, on r²SCAN's bands with spin–orbit coupling", "program": "The DFT code and BoltzTraP2 26.3.1", "known_error": "In our only tests with gaps over 1 eV in r²SCAN, on three oxides and TiCoSb, whose gaps reach 2.2 eV, it fell short of all 14 measured coefficients, typically by a third."}, "notes": ["BoltzTraP2 interpolated the bands from 209 k-points that symmetry leaves distinct, and misses further points near the edges by about 1 meV.", "Each mass is that of one parabolic band with as many electrons and the same conductivity or Seebeck coefficient.", "The values without an axis are for grains of all orientations side by side. In so low a symmetry the axes are the conductivity's principal ones, which are found anew at each doping and temperature.", "While one sign of carrier conducts, the coefficient depends on how the relaxation time changes with energy, and not on its length. The second set of values has scattering in proportion to the density of states, which in doped crystals missed measurements by more, nearly always falling short, and sometimes had the wrong sign.", "The highest power factor is sought among the dopings of 10¹⁷ to 10²¹ per cm³ that give the coefficient the carriers' own sign, and leave the Fermi level within 0.5 eV of the gap.", "Doping only moves the Fermi level in the static crystal's bands, which is crude at 10²¹ per cm³. Phonon drag and polarons are left out, and whether the crystal can be so doped or so heated isn't calculated.", "The remaining notes are on the crystal's structure and ground state.", "The gap in r²SCAN is typically 20 to 30% too narrow, by our tests."], "values": {"net_doping_per_cm3": [1e+18, 1e+19, 1e+20, 1e+21], "seebeck_coefficient_microvolt_per_K": {"300 K": [-432, -240, -84, -20], "600 K": [-523, -327, -147, -41], "900 K": [-578, -380, -193, -61]}, "seebeck_coefficient_with_scattering_by_density_of_states_microvolt_per_K": {"300 K": [-381, -193, -55, -6], "600 K": [-472, -277, -105, -13], "900 K": [-524, -327, -143, -22]}, "seebeck_coefficient_by_axis_microvolt_per_K": {"best conducting": {"300 K": [-432, -240, -84, -21], "600 K": [-524, -327, -148, -42], "900 K": [-578, -381, -193, -62]}, "second": {"300 K": [-432, -239, -84, -20], "600 K": [-523, -326, -146, -39], "900 K": [-577, -379, -192, -57]}, "third": {"300 K": [-432, -240, -84, -21], "600 K": [-524, -327, -148, -41], "900 K": [-578, -381, -193, -62]}}, "conductivity_over_relaxation_time_1e18_per_ohm_m_s": {"300 K": [0.046, 0.45, 4.3, 34], "600 K": [0.044, 0.44, 4.2, 33], "900 K": [0.042, 0.42, 4.0, 32]}, "conductivity_over_relaxation_time_by_axis_1e18_per_ohm_m_s": {"best conducting": {"300 K": [0.063, 0.62, 6.0, 47], "600 K": [0.06, 0.6, 5.8, 46], "900 K": [0.058, 0.57, 5.6, 45]}, "second": {"300 K": [0.039, 0.39, 3.7, 28], "600 K": [0.037, 0.37, 3.6, 27], "900 K": [0.036, 0.35, 3.4, 27]}, "third": {"300 K": [0.035, 0.35, 3.3, 26], "600 K": [0.034, 0.34, 3.2, 26], "900 K": [0.032, 0.32, 3.1, 25]}}, "fermi_level_above_the_conduction_band_bottom_eV": {"300 K": [-0.06, 0.0, 0.12, 0.5], "600 K": [-0.19, -0.06, 0.1, 0.49], "900 K": [-0.33, -0.15, 0.06, 0.48]}, "conductivity_mass_in_electron_masses": {"300 K": [0.62, 0.62, 0.65, 0.84], "600 K": [0.65, 0.65, 0.67, 0.85], "900 K": [0.67, 0.68, 0.7, 0.87]}, "seebeck_mass_in_electron_masses": {"300 K": [0.62, 0.62, 0.63, 0.68], "600 K": [0.63, 0.63, 0.64, 0.69], "900 K": [0.64, 0.64, 0.65, 0.69]}, "highest_power_factor_over_relaxation_time_1e10_W_per_m_K2_s": {"300 K": 3.3, "600 K": 9.1, "900 K": 16}, "doping_at_that_power_factor_per_cm3": {"300 K": 4e+19, "600 K": 1e+20, "900 K": 2e+20}, "seebeck_coefficient_at_that_power_factor_microvolt_per_K": {"300 K": -130, "600 K": -134, "900 K": -139}, "gap_of_these_bands_eV": 4.59}, "structure": {"cell": {"a": 9.281, "b": 5.287, "c": 6.437, "beta": 119.08}, "sites": [["Sr", "4i", 0.2048, 0, 0.6831], ["Ca", "2a", 0, 0, 0], ["B", "4i", 0.4513, 0, 0.2524], ["O", "4i", 0.2827, 0, 0.1508], ["O", "8j", 0.0387, 0.2752, 0.2984]], "relaxed_in": "r²SCAN", "starting_structure": "a calculated one, made by putting other elements into a structure from the Materials Project or the Crystallography Open Database and relaxing it with the learned potential PET-OMat"}, "ground_state": {"method": "r²SCAN", "program": "dft", "energy_above_hull_meV_per_atom": 4, "magnetic_order": "none"}, "notes_on_the_results": {"notes": ["The bands have a gap of 4.59 eV, against a gap of 4.59 eV without spin–orbit coupling.", "Within 0.3 eV of their bottom, the conduction bands have minima at Γ (one valley)."]}, "run_times": {"this_property": ["r²SCAN+SOC single point with band energies, 3 runs (11 atoms, 72 k-points): from 13 s (bands at 42 k-points) to 19 s (bands at 113 k-points) on 16 vCPUs (AMD EPYC), summing to 47 s.", "BoltzTraP2, band interpolation and Boltzmann transport (11 atoms, 7 bands, 209 irreducible k-points): 12 s on 4 vCPUs (AMD EPYC).", "BoltzTraP2, band interpolation and search for valleys (11 atoms, 7 bands, 209 irreducible k-points): 5 s on 4 vCPUs (AMD EPYC).", "Together these used 14 vCPU-minutes."]}}